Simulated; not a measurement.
{"formula": "La2Nb3O8S2", "space_group": "Pnnm", "property": "relaxed structure and formation energy", "method": {"name": "r²SCAN", "program": "dft", "known_error": "On oxides and halides in our tests, it missed measured formation enthalpies by 0.07 eV per atom and volumes by 1% on average. Its competing phases and elements may have used any of our builds. Put on one zero, their energies agreed within 0.13 meV per atom in nine of ten, but about one magnetic run in fifty ended in another state."}, "notes": ["A learned potential took the relaxation's first steps, and DFT finished it. No distortion of lower symmetry was looked for, except any that an order of spins or orbitals brings, so the crystal may be unstable against one.", "The hull is built from a list of measured and predicted phases of these elements, in the same method. Most of those were relaxed by a learned potential and then loosely by DFT, which in a few left the potential's cell as it was.", "In our tests the cohesive energies of 22 transition metals missed by 0.4 eV per atom on average, and a compound carries its elements' errors in proportion.", "A label such as La1 counts that element's sites, in the structure's order.", "Our list of phases has no other structure of this formula, so none was compared.", "The relaxed crystal is itself among the listed phases, one from the Materials Project."], "structure": {"cell": {"a": 9.879, "b": 11.881, "c": 7.648}, "sites": [["La", "4g", 0.2046, 0.3385, 0], ["La", "4g", 0.2707, 0.8484, 0], ["Nb", "4e", 0, 0, 0.288], ["Nb", "8h", 0.1364, 0.5841, 0.2502], ["O", "4g", 0.1334, 0.5531, 0], ["O", "4g", 0.3496, 0.0498, 0], ["O", "8h", 0.0543, 0.3959, 0.2562], ["O", "8h", 0.1972, 0.9749, 0.2653], ["O", "8h", 0.2133, 0.7236, 0.2498], ["S", "4g", 0.0201, 0.1345, 0], ["S", "4g", 0.4816, 0.6544, 0]], "relaxed_in": "r²SCAN", "before_relaxation": {"source": "a calculated one from the Materials Project", "space_group": "Pnnm", "cell": {"a": 9.998, "b": 11.963, "c": 7.72}, "sites": [["La", "4g", 0.2075, 0.3401, 0], ["La", "4g", 0.2687, 0.8495, 0], ["Nb", "4e", 0, 0, 0.2872], ["Nb", "8h", 0.1352, 0.5851, 0.2502], ["O", "4g", 0.1332, 0.5513, 0], ["O", "4g", 0.3514, 0.0501, 0], ["O", "8h", 0.0563, 0.3948, 0.2556], ["O", "8h", 0.1978, 0.975, 0.2634], ["O", "8h", 0.2137, 0.7259, 0.2485], ["S", "4g", 0.0195, 0.1345, 0], ["S", "4g", 0.483, 0.6536, 0]]}}, "values": {"formation_energy_eV_per_atom": -2.998, "energy_above_hull_meV_per_atom": 0, "cohesive_energy_eV_per_atom": 6.72, "band_gap_eV": 0.8, "gap_is_direct": true, "least_direct_gap_eV": 0.8, "density_g_per_cm3": 5.54, "volume_Å3_per_atom": 14.96, "magnetic_order": "none", "dimensions_of_bonding": 3, "is_polar": false, "nearest_neighbours_Å": {"Nb–O": 1.82, "Nb–S": 2.45, "La–O": 2.48}, "neighbours": {"La1 and La2": "7 O at 2.48 to 2.65 Å and 2 S at 2.88 to 3.11 Å", "Nb1": "2 O at 1.98 Å (170° apart), 4 S (2 at 2.45 and 2 at 2.73 Å) and 1 Nb at 3.24 Å [NbO₂S₄ octahedron, uneven bonds, angles 72 to 97°]", "Nb2": "6 O (5 at 1.82 to 2.10 and 1 at 2.38 Å) [NbO₆ octahedron, uneven bonds, angles 72 to 107°]", "O1 and O2": "2 Nb at 1.95 to 1.96 Å (155 to 158° apart) and 1 La at 2.52 to 2.65 Å", "O3": "2 Nb at 1.90 and 2.38 Å and 2 La at 2.55 and 2.60 Å", "O4": "2 Nb at 1.98 and 2.10 Å (133° apart) and 2 La at 2.61 and 2.63 Å", "O5": "1 Nb at 1.82 Å and 2 La at 2.48 and 2.49 Å", "S1": "2 Nb at 2.73 Å and 2 La at 2.88 and 3.03 Å", "S2": "2 Nb at 2.45 Å (83° apart) and 2 La at 3.10 and 3.11 Å"}, "shortest_distances_of_other_pairs_Å": {"La–Nb": 3.51, "La–La": 3.83}, "lowest_mixture_of_other_formulas": [{"formula": "LaNbO4", "space_group": "C2/c", "share_of_atoms": 0.8, "formation_energy_eV_per_atom": -3.424, "structure_is_from": "the Materials Project"}, {"formula": "NbS2", "space_group": "R3m", "share_of_atoms": 0.2, "formation_energy_eV_per_atom": -1.213, "structure_is_from": "the Materials Project"}], "energy_above_that_mixture_meV_per_atom": -16}, "notes_on_the_results": {"notes": ["Through its 7 O and 2 S, each La shares faces with 2 La and 2 Nb, edges with 2 Nb, and corners with 2 La and 6 Nb. Through its 2 O and 4 S, Nb1 shares edges with 4 La and 2 Nb, and corners with 4 La and 2 Nb (Nb–O–Nb 133°). Through its 6 O, Nb2 shares faces with 2 La, an edge with 1 Nb, and corners with 4 La and 3 Nb (Nb–O–Nb 133 to 158°).", "The formation energy is relative to double hcp La, bcc Nb, O₂ molecules and orthorhombic S₈.", "No lower state came from starting with parallel or opposed spins.", "The band gap is direct, at Γ. The valence bands are as high at a point near k = (0, 0.3, 0), to within 0.01 eV. Here k is in the reciprocal axes of the conventional cell.", "At its size, the gap in r²SCAN is typically 20 to 40% too narrow, by our tests, and can be under half the real one."]}, "run_times": {"relaxation_and_ground_state": ["The learned potential PET-MAD, first guess at the structure, which DFT may not use (60 atoms): 14 s on 4 vCPUs (Intel Xeon).", "r²SCAN single point, 5 runs (60 atoms): from 12 s (16 k-points, light settings) to 30 s (64 k-points) on 16 vCPUs (AMD EPYC), summing to 1.9 min.", "r²SCAN relaxation (60 atoms, 24 k-points, 9 steps): 38 s on 16 vCPUs (AMD EPYC).", "r²SCAN single point with band energies, 2 runs (60 atoms, 24 k-points): 20 s (bands at 11 k-points) and 76 s (bands at 58 k-points) on 16 vCPUs (AMD EPYC).", "Together these used 67 vCPU-minutes."]}}